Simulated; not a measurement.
{"formula": "K4Au2SbP", "space_group": "Amm2", "property": "band gap", "method": {"name": "HSE06, without phonons or spin–orbit coupling, but for the values that name the coupling", "program": "dft", "known_error": "In our tests on 150 semiconductors to which it gave 1 to 4 eV, HSE06 missed the measured gap by 0.3 eV on average, and was up to about 1 eV too narrow in ionic ones."}, "notes": ["The change that spin–orbit coupling makes to the gap is from HSE06 made self-consistent with it.", "In our tests on 16 gaps under 4 eV, HSE06 with the coupling was 0.2 eV narrower than measured on average, and it can be 1 eV narrower in an ionic crystal.", "Coordinates of k are in the reciprocal axes of the conventional cell."], "structure": {"cell": {"a": 6.347, "b": 10.052, "c": 7.595}, "sites": [["K", "4d", 0, 0.1654, 0], ["K", "4e", 0.5, 0.1764, 0.3121], ["Au", "4c", 0.2657, 0, 0.6799], ["Sb", "2a", 0, 0, 0.4089], ["P", "2b", 0.5, 0, 0.9266]], "relaxed_in": "r²SCAN+rVV10", "starting_structure": "a calculated one from the Open Quantum Materials Database"}, "values": {"band_gap_eV": 1.51, "gap_type": "indirect", "valence_top_at": "zone-boundary point k = (0, 1, 0)", "conduction_bottom_at": "Γ", "least_direct_gap_eV": 1.56, "least_direct_gap_at": "Γ", "band_gap_with_spin_orbit_eV": 1.41, "least_direct_gap_with_spin_orbit_eV": 1.47}, "ground_state": {"method": "r²SCAN+rVV10", "program": "dft", "energy_above_hull_meV_per_atom": 7, "band_gap_eV": 1.18, "band_gap_with_spin_orbit_eV": 1.09, "magnetic_order": "none"}, "run_times": {"this_property": ["HSE06 single point with band energies, 2 runs (8 atoms): 7 s (3×3×3 k-mesh, bands at 1 k-point) and 23 s (105 k-points, bands at 4 k-points) on 16 vCPUs (AMD EPYC).", "HSE06+SOC single point with band energies (8 atoms, 3×3×3 k-mesh, bands at 1 k-point): 36 s on 16 vCPUs (AMD EPYC).", "Together these used 18 vCPU-minutes."]}}